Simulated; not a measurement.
{"formula": "Y2Pt5Cu2Ga", "space_group": "P4/mbm", "property": "relaxed structure and formation energy", "method": {"name": "r²SCAN", "program": "our DFT code", "known_error": "On alloys and other crystals with few anions or none in our tests, it missed measured formation enthalpies by 0.05 eV per atom and volumes by 1.5% on average. Its competing phases and elements may have used any of our builds. Put on one zero, their energies agreed within 0.13 meV per atom in nine of ten, but about one magnetic run in fifty ended in another state."}, "notes": ["A learned potential took the relaxation's first steps, and DFT finished it. No distortion of lower symmetry was looked for, except any that an order of spins or orbitals brings, so the crystal may be unstable against one.", "The values with spin–orbit coupling rest on a further run, with no atom moved. All the others leave it out. In our tests on six compounds, our DFT code and VASP differed by 0.01 eV per atom on average in the coupling's effect on the formation energy.", "The hull is built from a list of measured and predicted phases of these elements, in the same method. Most of those were relaxed by a learned potential and then loosely by DFT, which in a few left the potential's cell as it was.", "In our tests the cohesive energies of 22 transition metals missed by 0.4 eV per atom on average, and a compound carries its elements' errors in proportion.", "The states at the Fermi level are averaged over about 0.1 eV.", "A label such as Pt1 counts that element's sites, in the structure's order.", "The formation energy is relative to hcp Y (ferromagnetic in r²SCAN, unlike the real metal; the moments lower that metal by about 40 meV per Y atom), fcc Pt, fcc Cu and α-Ga.", "Our list of phases has no other structure of this formula, so none was compared."], "structure": {"cell": {"a": 9.335, "c": 3.802}, "sites": [["Y", "4g", 0.1747, 0.6747, 0], ["Pt", "2c", 0, 0.5, 0.5], ["Pt", "8j", 0.0669, 0.2036, 0.5], ["Cu", "4g", 0.3765, 0.8765, 0], ["Ga", "2a", 0, 0, 0]], "relaxed_in": "r²SCAN", "before_relaxation": {"source": "a calculated one from the Alexandria database", "space_group": "P4/mbm", "cell": {"a": 9.43, "c": 3.831}, "sites": [["Y", "4g", 0.1746, 0.6746, 0], ["Pt", "2c", 0, 0.5, 0.5], ["Pt", "8j", 0.0667, 0.2035, 0.5], ["Cu", "4g", 0.3763, 0.8763, 0], ["Ga", "2a", 0, 0, 0]]}}, "values": {"formation_energy_eV_per_atom": -0.872, "energy_above_hull_meV_per_atom": 32, "cohesive_energy_eV_per_atom": 5.6, "band_gap_eV": 0.0, "states_at_fermi_level_per_eV_per_atom": 0.25, "unenhanced_sommerfeld_coefficient_mJ_per_K2_per_mol_of_atoms": 0.59, "density_g_per_cm3": 13.53, "volume_Å3_per_atom": 16.57, "magnetic_order": "none", "formation_energy_with_spin_orbit_eV_per_atom": -0.846, "band_gap_with_spin_orbit_eV": 0.0, "states_at_fermi_level_with_spin_orbit_per_eV_per_atom": 0.25, "dimensions_of_bonding": 3, "is_polar": false, "nearest_neighbours_Å": {"Pt–Cu": 2.5, "Y–Cu": 2.66, "Pt–Ga": 2.76}, "neighbours": {"Y": "3 Cu (1 at 2.66 and 2 at 2.83 Å), 10 Pt (2 at 2.99, 4 at 3.08 and 4 at 3.16 Å) and 2 Ga at 3.45 Å", "Pt1": "4 Cu at 2.50 Å, 4 Pt at 2.84 Å and 4 Y at 2.99 Å", "Pt2": "2 Cu at 2.55 Å, 2 Ga at 2.76 Å, 4 Pt (2 at 2.83, 1 at 2.84 and 1 at 3.03 Å) and 4 Y (2 at 3.08 and 2 at 3.16 Å)", "Cu": "6 Pt (2 at 2.50 and 4 at 2.55 Å) and 3 Y (1 at 2.66 and 2 at 2.83 Å)", "Ga": "8 Pt at 2.76 Å and 4 Y at 3.45 Å"}, "shortest_distances_of_other_pairs_Å": {"Cu–Cu": 3.26, "Cu–Ga": 3.7, "Y–Y": 3.8, "Ga–Ga": 3.8}, "lowest_mixture_of_other_formulas": [{"formula": "Y6Pt13Ga4", "space_group": "Im-3m", "share_of_atoms": 0.575, "formation_energy_eV_per_atom": -1.173}, {"formula": "PtCu7", "space_group": "Fm-3m", "share_of_atoms": 0.229, "formation_energy_eV_per_atom": -0.088, "structure_is_from": "Alexandria"}, {"formula": "YPt3", "space_group": "Pm-3m", "share_of_atoms": 0.186, "formation_energy_eV_per_atom": -1.057, "structure_is_from": "the Materials Project"}, {"formula": "YPt2", "space_group": "Cmcm", "share_of_atoms": 0.011, "formation_energy_eV_per_atom": -1.216, "structure_is_from": "our own calculations"}], "energy_above_that_mixture_meV_per_atom": 32}, "notes_on_the_results": {"notes": ["The YPt₂ in the mixture lies 45 meV per atom below a measured form, which is in space group Fd-3m (COD 2310882).", "No lower state came from starting with parallel spins.", "Its electrons could fill whole bands, but these overlap the next by at least 1.91 eV."]}, "run_times": {"relaxation_and_ground_state": ["The learned potential PET-MAD, first guess at the structure, which DFT may not use (20 atoms): 8 s on 4 vCPUs (AMD EPYC).", "Our DFT code, r²SCAN single point, 2 runs (20 atoms): 25 s (108 k-points, light settings) and 37 s (32 k-points, spin-polarised) on 4 vCPUs (Intel Xeon).", "Our DFT code, r²SCAN single point, 3 runs (20 atoms): from 12 s to 19 s (both of those: 108 k-points, spin-polarised, light settings) on 16 vCPUs, summing to 45 s.", "Our DFT code, r²SCAN relaxation (20 atoms, 108 k-points, 5 steps): 10 s on 16 vCPUs (Intel Xeon).", "Our DFT code, r²SCAN single point with band energies (20 atoms, 126 k-points, bands at 96 k-points): 21 s on 16 vCPUs (Intel Xeon).", "Our DFT code, r²SCAN single point with density of states (20 atoms, 72 k-points, 576-point k-mesh for the density of states): 10 s on 16 vCPUs (AMD EPYC).", "Our DFT code, r²SCAN+SOC single point with density of states (20 atoms, 72 k-points, 576-point k-mesh for the density of states): 61 s on 16 vCPUs (Intel Xeon).", "Together these used 44 vCPU-minutes."]}}